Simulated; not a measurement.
{"material": "amorphous SiO₂/largely crystalline HfO₂ with an oxide layer of 75% Nb and 25% Li", "family": "dipole layers between amorphous silica and largely crystalline hafnia", "design": {"dopant": "Li", "codopant": "Nb", "share": 75}, "added_cations_1e14_per_cm2": {"Li": 1.81, "Nb": 5.44}, "method": "Learned potentials made this structure. NEP89 quenched the two films, and PET-MAD relaxed them, and then, with every mass set to 25 u, melted the middle of the stack at 5000 K, held it at 3200 K for 4.5 ps, cooled it to 1400 K in 9 ps and then to 100 K, and relaxed it. r²SCAN at 500 eV (PAW, Γ point, dipole correction) then relaxed it for up to 12 steps, towards 0.12 eV/Å. Atoms tagged 0 stayed where the potentials put them, and those tagged 2 moved as one body. The undoped stacks' and crystalline oxides' values were calculated beforehand in the DFT code, with the same PAW files. A threshold shift is the vacuum step of a blank, which is the same stack with a layer of HfO₂, less this stack's.", "check_against_measurements": "This method missed its check: for six elements, differences between mean shifts were 0.32 V off, where 0.25 was allowed and predicting no change gives 0.44. That supports a large change's direction, and not its size. The other quantities are unchecked. No measured shift was compared for Li. No measured shift was compared for Nb.", "limits": "There is no silicon channel, gate metal or fixed charge, and the layer was put at the interface by hand. The potentials have no explicit long-range electrostatics. PET-MAD's energies favour large dipoles more than r²SCAN's do, so it probably exaggerates differences between layers. The slab's free faces can set its gap. The melt's height is fixed by an assumed volume for each oxide, which the added thickness mostly repeats.", "note": "This is one small glass. Its step scatters from glass to glass by 0.6 to 1.2 V, depending on the layer, so only the mean of many is a prediction. A state's shares are as the DFT code divides it among the atoms, and another division would give other shares.", "zero_of_the_shifts": "The blank only adds HfO₂ to HfO₂, which should shift nothing, yet its vacuum step lies 0.26 ± 0.05 V from that of the stack with no layer, for an unknown cause. So the zero of these shifts is unsure by about that much, and those from the blank were mostly more negative than the measured ones.", "threshold_shift_of_all_cells_V": {"mean": -0.38, "standard_error": 0.066, "cells": 128, "mean_from_the_stack_with_no_layer": -0.116}, "r2SCAN": {"vacuum_step_hafnia_less_silica_eV": -1.96, "slab_gap_eV": 2.274, "highest_filled_state_shares": {"Si": 0.05, "O": 0.92, "Hf": 0.0, "Nb": 0.0, "Li": 0.03}, "lowest_empty_state_shares": {"Si": 0.01, "O": 0.33, "Hf": 0.06, "Nb": 0.6, "Li": 0.0}, "threshold_shift_V": 0.128, "largest_force_left_eV_per_angstrom": 0.088, "dopants": {"Li": {"effective_coordination_number": 2.93, "oxygen_bond_angstrom": 1.919, "share_of_its_oxygens_on_Si": 0.83, "share_of_its_oxygens_on_Hf": 0.17}, "Nb": {"effective_coordination_number": 4.95, "oxygen_bond_angstrom": 1.934, "share_of_its_oxygens_on_Si": 0.35, "share_of_its_oxygens_on_Hf": 0.58}}, "Si_O_Si_bridges": 43, "oxygens_on_one_Si": 11, "O_O_bonds": 0}, "structure_from_the_learned_potentials": {"cell_angstrom": [10.5, 10.5, 29.0], "elements": "Si O O O O Si O Si O O O O O O O O Si O O O O Si Si O Si Si Si Si O O O O O O O O O Si O O O Si Si O O O Si O Si Si Si Si O O Si O O O O O O O Si Si O O Si Si O Si O O Hf O O O Hf O O Hf O Hf Hf Hf O O O Hf Hf Hf O O O O O O O O O O O Hf O Hf Hf O O O Hf Hf O Hf O Hf O O O O O Hf Hf O O O O O Hf O O O O Hf Hf O Hf O O O O O O O Hf Hf O O O O O Nb Nb Nb O Nb O O O O O Li O O O Li O Nb Nb O", "tags": "111110011001101000000000011101110111111111001001100110110110101100000001212111111121211212121212122122221121111111212222212221112212211122221222111111111111111111111111", "positions_angstrom": [[8.921, 9.294, 14.183], [6.23, 3.992, 11.22], [6.214, 0.866, 14.98], [3.04, 7.025, 11.681], [4.1, 10.443, 10.339], [8.188, 0.898, 6.711], [1.486, 5.811, 5.062], [2.721, 0.372, 11.051], [0.415, 6.465, 11.784], [5.612, 6.841, 7.058], [10.018, 4.666, 8.321], [8.262, 3.165, 9.837], [10.026, 4.613, 13.335], [2.063, 1.444, 7.682], [8.733, 9.049, 10.369], [3.98, 1.221, 5.733], [5.26, 0.381, 6.304], [0.76, 6.857, 7.377], [5.217, 0.581, 7.905], [10.128, 4.132, 5.815], [8.543, 2.496, 7.038], [6.962, 6.324, 7.857], [1.515, 7.2, 5.971], [6.756, 0.891, 5.899], [4.861, 9.972, 9.013], [1.918, 6.068, 11.173], [9.394, 2.144, 10.411], [6.83, 2.352, 14.967], [9.312, 0.175, 5.737], [1.716, 2.947, 13.459], [8.575, 5.355, 11.132], [2.314, 4.517, 11.549], [3.102, 7.544, 6.185], [9.998, 9.679, 12.868], [8.854, 0.03, 15.248], [2.326, 10.107, 12.425], [6.271, 9.423, 9.616], [0.129, 3.136, 13.134], [1.579, 0.035, 9.95], [10.281, 1.638, 9.145], [6.736, 5.437, 9.208], [5.872, 4.009, 12.78], [1.259, 4.335, 5.775], [4.125, 8.691, 8.32], [1.612, 5.889, 9.575], [7.865, 5.227, 6.992], [2.407, 1.551, 6.052], [7.696, 9.58, 12.916], [9.57, 5.797, 12.328], [0.943, 5.465, 8.198], [9.067, 4.085, 7.07], [7.754, 9.153, 9.049], [6.05, 5.523, 13.349], [0.387, 9.993, 7.601], [8.788, 9.94, 11.744], [8.944, 1.218, 18.003], [1.448, 0.438, 5.356], [8.634, 0.942, 11.181], [2.91, 1.95, 11.354], [7.754, 7.709, 8.29], [10.354, 2.758, 11.571], [8.077, 10.421, 8.056], [7.472, 4.507, 10.322], [2.859, 3.241, 12.32], [0.643, 8.482, 5.418], [5.111, 9.277, 5.98], [0.287, 9.986, 5.978], [4.492, 8.036, 6.863], [2.027, 2.975, 5.318], [0.948, 0.635, 8.602], [1.867, 4.512, 7.278], [4.334, 3.506, 12.982], [8.379, 9.7, 22.4], [3.375, 0.75, 18.114], [4.498, 9.694, 23.886], [5.886, 1.388, 17.89], [9.782, 0.761, 19.836], [9.878, 2.242, 14.244], [4.729, 9.61, 16.449], [2.076, 6.075, 18.555], [8.543, 9.716, 20.25], [1.947, 9.75, 18.78], [0.544, 0.939, 23.496], [2.161, 2.65, 18.244], [7.264, 0.952, 22.116], [5.958, 6.132, 19.744], [0.783, 6.259, 16.908], [5.796, 0.946, 23.51], [7.088, 6.092, 17.928], [3.136, 6.184, 22.405], [5.324, 7.699, 14.515], [1.689, 9.686, 23.924], [8.62, 6.264, 20.34], [4.498, 6.188, 23.887], [1.075, 1.156, 19.052], [1.691, 6.184, 23.924], [3.359, 2.857, 16.557], [6.944, 6.2, 23.938], [1.694, 2.685, 23.923], [8.406, 4.491, 18.353], [4.548, 4.444, 21.922], [0.547, 7.937, 23.501], [4.545, 0.942, 21.924], [0.546, 4.437, 23.5], [9.782, 4.674, 19.834], [10.167, 8.318, 14.931], [4.502, 2.696, 23.879], [5.482, 3.098, 15.551], [4.603, 1.131, 16.277], [9.677, 8.052, 19.779], [3.482, 4.529, 18.32], [4.858, 0.877, 19.705], [3.373, 6.165, 20.247], [7.468, 2.613, 18.382], [9.791, 0.951, 21.913], [3.437, 2.664, 20.125], [9.796, 7.945, 21.917], [4.549, 7.936, 21.928], [9.749, 9.7, 23.871], [5.795, 4.446, 23.512], [8.382, 6.2, 22.405], [0.845, 0.26, 15.542], [7.267, 7.948, 22.12], [6.944, 2.698, 23.932], [6.941, 9.698, 23.929], [1.045, 4.17, 18.999], [4.86, 4.348, 19.896], [5.748, 9.613, 19.715], [2.018, 0.937, 22.108], [9.75, 6.195, 23.878], [8.877, 2.683, 20.171], [8.38, 2.701, 22.401], [3.134, 9.688, 22.407], [3.378, 0.592, 14.712], [4.73, 7.923, 19.684], [3.311, 9.682, 20.264], [9.793, 4.448, 21.916], [2.022, 7.935, 22.115], [7.266, 4.453, 22.121], [2.018, 4.436, 22.11], [0.546, 6.491, 19.729], [9.752, 2.696, 23.873], [5.797, 7.944, 23.514], [3.134, 2.688, 22.402], [6.104, 2.652, 20.031], [5.904, 4.203, 18.003], [0.635, 2.511, 16.85], [0.576, 9.546, 20.206], [5.472, 7.463, 17.722], [2.005, 9.985, 14.328], [9.81, 1.525, 15.998], [9.958, 7.453, 16.577], [8.507, 6.154, 16.008], [4.359, 7.87, 16.099], [8.573, 6.691, 13.273], [7.667, 8.393, 14.994], [0.243, 8.726, 17.873], [6.124, 5.678, 16.058], [2.676, 8.453, 15.196], [4.443, 6.954, 12.751], [8.557, 7.525, 18.076], [6.992, 3.045, 13.516], [2.998, 7.956, 18.281], [6.284, 9.643, 14.244], [3.496, 5.956, 16.207], [4.533, 4.454, 16.588], [7.2, 6.607, 14.603], [7.968, 2.603, 16.112]]}, "structure_after_r2SCAN": {"cell_angstrom": [10.5, 10.5, 29.0], "elements": "Si O O O O Si O Si O O O O O O O O Si O O O O Si Si O Si Si Si Si O O O O O O O O O Si O O O Si Si O O O Si O Si Si Si Si O O Si O O O O O O O Si Si O O Si Si O Si O O Hf O O O Hf O O Hf O Hf Hf Hf O O O Hf Hf Hf O O O O O O O O O O O Hf O Hf Hf O O O Hf Hf O Hf O Hf O O O O O Hf Hf O O O O O Hf O O O O Hf Hf O Hf O O O O O O O Hf Hf O O O O O Nb Nb Nb O Nb O O O O O Li O O O Li O Nb Nb O", "tags": "111110011001101000000000011101110111111111001001100110110110101100000001212111111121211212121212122122221121111111212222212221112212211122221222111111111111111111111111", "positions_angstrom": [[8.638, 9.27, 14.095], [6.018, 3.857, 11.03], [5.825, 0.827, 14.717], [2.79, 7.049, 11.729], [4.076, 10.462, 10.334], [8.188, 0.898, 6.711], [1.486, 5.811, 5.062], [2.657, 0.346, 11.004], [0.158, 6.478, 11.682], [5.612, 6.841, 7.058], [10.018, 4.666, 8.321], [8.147, 3.116, 9.706], [9.9, 4.643, 13.33], [2.063, 1.444, 7.682], [8.772, 9.047, 10.316], [3.98, 1.221, 5.733], [5.26, 0.381, 6.304], [0.76, 6.857, 7.377], [5.217, 0.581, 7.905], [10.128, 4.132, 5.815], [8.543, 2.496, 7.038], [6.962, 6.324, 7.857], [1.515, 7.2, 5.971], [6.756, 0.891, 5.899], [4.861, 9.972, 9.013], [1.7, 6.085, 11.183], [9.303, 2.151, 10.323], [6.449, 2.308, 14.779], [9.312, 0.175, 5.737], [1.49, 2.851, 13.402], [8.376, 5.199, 11.147], [2.016, 4.524, 11.592], [3.102, 7.544, 6.185], [9.897, 9.78, 12.881], [8.462, 0.008, 15.126], [2.201, 10.072, 12.346], [6.273, 9.426, 9.623], [-0.085, 3.139, 13.078], [1.549, -0.051, 9.903], [10.281, 1.645, 9.134], [6.656, 5.438, 9.179], [5.622, 3.983, 12.575], [1.259, 4.335, 5.775], [4.125, 8.691, 8.32], [1.58, 5.895, 9.576], [7.865, 5.227, 6.992], [2.407, 1.551, 6.052], [7.592, 9.518, 12.742], [9.363, 5.762, 12.284], [0.943, 5.465, 8.198], [9.067, 4.085, 7.07], [7.753, 9.153, 9.03], [5.79, 5.533, 13.054], [0.387, 9.993, 7.601], [8.754, 9.956, 11.664], [8.546, 1.172, 17.796], [1.448, 0.438, 5.356], [8.555, 0.946, 11.104], [2.708, 1.947, 11.251], [7.754, 7.709, 8.29], [10.175, 2.838, 11.499], [8.077, 10.421, 8.056], [7.318, 4.414, 10.238], [2.605, 3.21, 12.248], [0.643, 8.482, 5.418], [5.111, 9.277, 5.98], [0.287, 9.986, 5.978], [4.492, 8.036, 6.863], [2.027, 2.975, 5.318], [0.948, 0.635, 8.602], [1.867, 4.512, 7.278], [4.098, 3.498, 12.841], [7.925, 9.643, 22.165], [2.953, 0.682, 17.879], [4.045, 9.636, 23.651], [5.472, 1.316, 17.688], [9.365, 0.7, 19.613], [9.556, 2.21, 14.078], [4.371, 9.547, 16.232], [1.627, 6.02, 18.4], [8.11, 9.662, 20.016], [1.514, 9.693, 18.541], [0.091, 0.882, 23.262], [1.75, 2.602, 18.024], [6.81, 0.894, 21.882], [5.511, 6.073, 19.516], [0.41, 6.152, 16.703], [5.342, 0.889, 23.276], [6.669, 6.012, 17.695], [2.682, 6.127, 22.171], [5.01, 7.663, 14.3], [1.236, 9.629, 23.69], [8.166, 6.201, 20.104], [4.045, 6.131, 23.653], [0.651, 1.096, 18.81], [1.237, 6.127, 23.69], [2.966, 2.795, 16.364], [6.49, 6.143, 23.704], [1.24, 2.628, 23.689], [7.992, 4.424, 18.12], [4.095, 4.387, 21.688], [0.093, 7.88, 23.266], [4.091, 0.884, 21.69], [0.092, 4.38, 23.265], [9.347, 4.613, 19.611], [9.856, 8.269, 14.786], [4.048, 2.639, 23.645], [5.08, 3.019, 15.349], [4.204, 1.075, 16.046], [9.23, 7.995, 19.55], [3.062, 4.532, 18.065], [4.416, 0.811, 19.463], [2.931, 6.116, 20.038], [7.046, 2.555, 18.17], [9.338, 0.894, 21.678], [3.002, 2.617, 19.884], [9.342, 7.888, 21.683], [4.095, 7.879, 21.693], [9.295, 9.643, 23.636], [5.342, 4.389, 23.278], [7.928, 6.143, 22.171], [0.439, 0.212, 15.482], [6.813, 7.891, 21.885], [6.491, 2.64, 23.698], [6.488, 9.641, 23.695], [0.644, 4.112, 18.839], [4.434, 4.286, 19.66], [5.295, 9.54, 19.469], [1.564, 0.879, 21.874], [9.296, 6.138, 23.644], [8.43, 2.623, 19.954], [7.926, 2.644, 22.167], [2.681, 9.63, 22.172], [2.882, 0.525, 14.627], [4.291, 7.85, 19.439], [2.862, 9.628, 20.03], [9.34, 4.391, 21.682], [1.568, 7.878, 21.881], [6.812, 4.396, 21.887], [1.564, 4.379, 21.876], [0.086, 6.421, 19.546], [9.298, 2.639, 23.638], [5.344, 7.887, 23.28], [2.68, 2.631, 22.167], [5.664, 2.605, 19.817], [5.482, 4.145, 17.78], [0.218, 2.563, 16.667], [0.14, 9.494, 19.971], [5.033, 7.351, 17.47], [1.521, 9.92, 14.151], [9.439, 1.508, 15.84], [9.574, 7.332, 16.387], [8.145, 6.071, 15.807], [3.959, 7.832, 15.837], [8.321, 6.667, 13.159], [7.345, 8.354, 14.835], [-0.17, 8.617, 17.68], [5.791, 5.564, 15.8], [2.264, 8.428, 15.021], [4.284, 6.866, 12.6], [8.141, 7.446, 17.846], [6.719, 3.067, 13.383], [2.576, 7.883, 18.049], [6.023, 9.618, 13.994], [3.162, 5.874, 15.808], [4.12, 4.401, 16.344], [6.863, 6.571, 14.402], [7.562, 2.558, 15.94]]}, "run_times": ["melt and quench of 2 cells with the learned potential PET-MAD, 64 runs (168 atoms): 2,368 to 6,025 s each on 4 vCPUs (AMD EPYC, Intel Xeon).", "r²SCAN relaxation, 128 runs (168 atoms): 86 to 1,017 s each on 16 vCPUs (AMD EPYC, Intel Xeon).", "HSE06 single point, 4 runs (168 atoms): 381 to 480 s each on 16 vCPUs (AMD EPYC)."]}